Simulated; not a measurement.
{"formula": "Ni2PdSe4", "space_group": "Fd-3m", "property": "plasma frequency and Fermi velocity", "method": {"name": "r²SCAN", "program": "The DFT code and BoltzTraP2 26.3.1", "known_error": "In our tests on 28 metals, its plasma frequencies missed the measured ones by 13% in the median and were mostly too high, most of all in the magnets Fe and FeSn, at 1.7 and 2.6 times the measured."}, "notes": ["BoltzTraP2 interpolated the bands from 84 irreducible k-points. The sums over the Fermi surface are at 300 K, without spin–orbit coupling. The plasma frequency is Drude's, unscreened. All electrons are taken to have one mean free path λ, which isn't calculated. Correlations that make electrons heavier are left out.", "These are the figures of the magnetic order that is given, and can change much with that order."], "caution": "The crystal's structure or ground state is in some doubt; see the notes after the results.", "structure": {"origin_choice": 2, "cell": {"a": 10.153}, "sites": [["Ni", "16c", 0, 0, 0], ["Pd", "8b", 0.375, 0.375, 0.375], ["Se", "32e", 0.2361, 0.2361, 0.2361]], "relaxed_in": "r²SCAN", "starting_structure": "a calculated one from the Alexandria database"}, "values": {"plasma_frequency_eV": 3.31, "rms_fermi_velocity_1e5_m_per_s": 4.08, "resistivity_times_mean_free_path_1e-16_ohm_m2": 20.0, "spin_polarisation_of_current_percent": 23}, "ground_state": {"method": "r²SCAN", "program": "dft", "energy_above_hull_meV_per_atom": 13, "magnetic_order": "ferromagnetic"}, "notes_on_the_results": {"notes": ["The mean plasma frequency is 2.60 eV for the majority spin and 2.06 eV for the minority spin, which add in squares. In these sums the two spins have 0.32 and 0.15 states per eV and atom, with root-mean-square velocities of 3.88 and 4.48 × 10⁵ m/s. With one relaxation time, the current's spin polarisation is 23%, in favour of the majority spin.", "The remaining notes are on the crystal's structure and ground state.", "DFT often gives a metal weak moments that the real one lacks, so this one's may not be real."]}, "run_times": {"this_property": ["r²SCAN single point with band energies, 5 runs (14 atoms, 7×7×7 k-mesh, spin-polarised): from 18 s (bands at 35 k-points) to 2.0 min (bands at 320 k-points) on 16 vCPUs (Intel Xeon), summing to 5.0 min.", "BoltzTraP2, band interpolation and Boltzmann transport, 3 runs (14 atoms, 15 bands): from 5 s (20 irreducible k-points) to 6 s (84 irreducible k-points) on 4 vCPUs (Intel Xeon), summing to 17 s.", "Together these used 81 vCPU-minutes."]}}